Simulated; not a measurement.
{"formula": "ScAuZn", "space_group": "Immm", "property": "relaxed structure and formation energy", "method": {"name": "r²SCAN", "program": "our DFT code", "known_error": "On alloys and other crystals with few anions or none in our tests, it missed measured formation enthalpies by 0.05 eV per atom and volumes by 1.5% on average. Its competing phases and elements may have used any of our builds. Put on one zero, their energies agreed within 0.13 meV per atom in nine of ten, but about one magnetic run in fifty ended in another state."}, "notes": ["A learned potential took the relaxation's first steps, and DFT finished it. No distortion of lower symmetry was looked for, except any that an order of spins or orbitals brings, so the crystal may be unstable against one.", "In our tests the cohesive energies of 22 transition metals missed by 0.4 eV per atom on average, and a compound carries its elements' errors in proportion.", "The states at the Fermi level are averaged over about 0.1 eV.", "The formation energy is relative to hcp Sc (ferromagnetic in r²SCAN, unlike the real metal; the moments lower that metal by about 40 meV per Sc atom), fcc Au and hcp Zn."], "structure": {"cell": {"a": 4.452, "b": 6.179, "c": 7.759}, "sites": [["Sc", "4g", 0, 0.2528, 0], ["Au", "4i", 0, 0, 0.3228], ["Zn", "4j", 0.5, 0, 0.1595]], "relaxed_in": "r²SCAN", "before_relaxation": {"source": "a calculated one from the Alexandria database", "space_group": "Immm", "cell": {"a": 4.504, "b": 6.173, "c": 7.853}, "sites": [["Sc", "4g", 0, 0.2525, 0], ["Au", "4i", 0, 0, 0.3231], ["Zn", "4j", 0.5, 0, 0.1593]]}}, "values": {"formation_energy_eV_per_atom": -0.641, "energy_above_hull_meV_per_atom": 34, "cohesive_energy_eV_per_atom": 3.62, "band_gap_eV": 0.0, "states_at_fermi_level_per_eV_per_atom": 0.42, "unenhanced_sommerfeld_coefficient_mJ_per_K2_per_mol_of_atoms": 0.98, "density_g_per_cm3": 9.56, "volume_Å3_per_atom": 17.79, "magnetic_order": "none", "formation_energy_with_spin_orbit_eV_per_atom": -0.668, "band_gap_with_spin_orbit_eV": 0.0, "states_at_fermi_level_with_spin_orbit_per_eV_per_atom": 0.42, "dimensions_of_bonding": 3, "is_polar": false, "nearest_neighbours_Å": {"Zn–Zn": 2.47, "Au–Zn": 2.56, "Sc–Au": 2.95}, "neighbours": {"Sc": "6 Au (2 at 2.95 and 4 at 3.03 Å), 6 Zn (4 at 2.99 and 2 at 3.05 Å) and 2 Sc at 3.05 and 3.12 Å", "Au": "4 Zn (2 at 2.56 and 2 at 3.09 Å), 1 Au at 2.75 Å and 6 Sc (2 at 2.95 and 4 at 3.03 Å)", "Zn": "1 Zn at 2.47 Å, 4 Au (2 at 2.56 and 2 at 3.09 Å) and 6 Sc (4 at 2.99 and 2 at 3.05 Å)"}, "lowest_mixture_of_other_formulas": [{"formula": "ScZn3", "space_group": "Pnma", "share_of_atoms": 0.444, "formation_energy_eV_per_atom": -0.359, "structure_is_by_analogy": true}, {"formula": "ScAu2", "space_group": "I4/mmm", "share_of_atoms": 0.333, "formation_energy_eV_per_atom": -0.874, "structure_is_from": "the Materials Project"}, {"formula": "ScAu", "space_group": "Cmcm", "share_of_atoms": 0.222, "formation_energy_eV_per_atom": -0.86, "structure_is_by_analogy": true}], "energy_above_that_mixture_meV_per_atom": 1}, "notes_on_the_results": {"notes": ["The values with spin–orbit coupling rest on a further run, with no atom moved. All the others leave it out. In our tests on six compounds, our DFT code and VASP differed by 0.01 eV per atom on average in the coupling's effect on the formation energy. The coupling's change in the states at the Fermi level is only rough, above all near a band's edge, since its tetrahedra aren't corrected for the bands' curvature.", "The hull is built from a list of measured and predicted phases of these elements, in the same method. Most of those were relaxed by a learned potential and then loosely by DFT, which in a few left the potential's cell as it was. Where a further search of such a phase's structure and magnetic order ended lower and lowers the hull, that result counts.", "The crystal lies 34 meV per atom above another structure of this formula, one from OQMD in space group P-62m. That structure has a formation energy of −0.675 eV per atom and 18.0 Å³ per atom, and is listed with 9 atoms in its primitive cell.", "The ScAu in the mixture lies 5 meV per atom below a measured form, which is in space group Pm-3m (COD 1510291).", "No lower state came from starting with parallel or opposed spins."]}, "run_times": {"relaxation_and_ground_state": ["The learned potential PET-MAD, first guess at the structure, which DFT may not use (6 atoms): 13 s on 4 vCPUs (AMD EPYC).", "Our DFT code, r²SCAN single point, 10 runs: from 6 s (6 atoms, 75 k-points, spin-polarised) to 27 s (12 atoms, 144 k-points, spin-polarised, light settings) on 4 vCPUs (Intel Xeon), summing to 2.3 min.", "Our DFT code, r²SCAN single point, 2 runs (12 atoms, spin-polarised, light settings): 15 s (180 k-points) and 15 s (144 k-points) on 16 vCPUs (Intel Xeon).", "Our DFT code, r²SCAN relaxation (6 atoms, 360 k-points, 5 steps): 26 s on 4 vCPUs (Intel Xeon).", "Our DFT code, r²SCAN relaxation (6 atoms, 864 k-points, 5 steps): 15 s on 16 vCPUs (Intel Xeon).", "Our DFT code, r²SCAN single point with band energies (6 atoms, 500 k-points, bands at 348 k-points): 13 s on 16 vCPUs (Intel Xeon).", "Our DFT code, r²SCAN single point with density of states (6 atoms, 256 k-points, 2,048-point k-mesh for the density of states): 13 s on 4 vCPUs (Intel Xeon).", "Our DFT code, r²SCAN+SOC single point with density of states (6 atoms, 256 k-points, 2,048-point k-mesh for the density of states): 28 s on 16 vCPUs (Intel Xeon).", "Together these used 36 vCPU-minutes."]}}